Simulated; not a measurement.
{"formula": "BeZnSn2As4", "space_group": "I-42m", "property": "second-order optical susceptibility", "method": {"name": "r²SCAN perturbation theory to third order, for the electrons at low frequency with the ions held", "program": "The DFT code, with our own scripts for the figures over directions", "known_error": "The error of these figures isn't known, since our tests against measurement counted no such run."}, "notes": ["The response has local fields but no excitons, and keeps r²SCAN's own gap, which is about 0.5 eV on its k-mesh, though a mesh can miss the band edges.", "A direction in square brackets is a lattice vector's.", "The values leave out spin–orbit coupling.", "The remaining notes are on the crystal's structure and ground state.", "With spin–orbit coupling a gap in r²SCAN is usually too narrow, so it needn't be nearer the real one than the gap without."], "caution": "Some of these results are doubtful; see the notes after them.", "values": {"powder_d_pm_per_V": null, "largest_d_with_pump_and_harmonic_polarised_alike_pm_per_V": null}, "structure": {"cell": {"a": 5.781, "c": 11.359}, "sites": [["Be", "2a", 0, 0, 0], ["Zn", "2b", 0, 0, 0.5], ["Sn", "4d", 0, 0.5, 0.25], ["As", "8i", 0.2364, 0.2364, 0.1066]], "relaxed_in": "r²SCAN", "starting_structure": "a calculated one from the Alexandria database"}, "ground_state": {"method": "r²SCAN", "program": "dft", "energy_above_hull_meV_per_atom": 4, "magnetic_order": "none"}, "notes_on_the_results": {"notes": ["This run failed a check, so its figures are only in these notes, as calculated, and aren't given as values. In r²SCAN the least direct gap is only 0.60 eV, under our limit of 0.7 eV, below which a response of third order depends strongly on the gap, and may not be converged.", "d = χ⁽²⁾/2 in pm/V, with x, y and z along a, b and c: d₁₄ = +130, and symmetry gives the rest.", "Kurtz and Perry's root mean square over orientations, as for a powder, is 110 pm/V. With the pump and its harmonic polarised alike, d reaches 150 pm/V, along [221].", "The electrons' refractive index at low frequency is 3.576 for light polarised across c and 3.542 along it. Miller's ratio, the powder's d over the cube of the mean susceptibility of 11.7, is 0.068 pm/V. The run bounds its own numerical error at 0.08 pm/V in an entry of d.", "The remaining notes are on the crystal's structure and ground state.", "In r²SCAN, a gap as narrow as this crystal's is often half the real one, or less."]}, "run_times": {"this_property": ["r²SCAN DFPT Raman tensors and χ⁽²⁾ with their ground state (8 atoms, 4×4×4 k-mesh, 9×9×9 k-mesh for the density and further k-points of its own for the field's response): 9.2 min on 16 vCPUs (AMD EPYC)."]}}